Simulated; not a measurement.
{"formula": "Ba2SrGe12O27", "space_group": "C2", "property": "relaxed structure and formation energy", "method": {"name": "r²SCAN", "program": "dft", "known_error": "On oxides and halides in our tests, it missed measured formation enthalpies by 0.07 eV per atom and volumes by 1% on average. Its competing phases and elements may have used any of our builds. Put on one zero, their energies agreed within 0.13 meV per atom in nine of ten, but about one magnetic run in fifty ended in another state."}, "notes": ["A learned potential took the relaxation's first steps, and DFT finished it. No distortion of lower symmetry was looked for, except any that an order of spins or orbitals brings, so the crystal may be unstable against one.", "The hull is built from a list of measured and predicted phases of these elements, in the same method. Most of those were relaxed by a learned potential and then loosely by DFT, which in a few left the potential's cell as it was.", "A label such as Ge1 counts that element's sites, in the structure's order.", "The formation energy is relative to bcc Ba, fcc Sr (ferromagnetic in r²SCAN, unlike the real metal; the moments lower that metal by about 8 meV per Sr atom), diamond Ge and O₂ molecules.", "Our list of phases has no other structure of this formula, so none was compared.", "The gap in r²SCAN is typically 20 to 30% too narrow, by our tests."], "structure": {"cell": {"a": 20.029, "b": 11.56, "c": 4.76, "beta": 90.48}, "sites": [["Ba", "4c", 0.1659, 0.0004, 0.0027], ["Sr", "2a", 0, 0.4938, 0], ["Ge", "2a", 0, 0.1676, 0], ["Ge", "2b", 0, 0.986, 0.5], ["Ge", "4c", 0.074, 0.7499, 0.4021], ["Ge", "4c", 0.0887, 0.2578, 0.5], ["Ge", "4c", 0.1653, 0.6641, 0.8969], ["Ge", "4c", 0.1682, 0.4842, 0.405], ["Ge", "4c", 0.2445, 0.259, 0.5908], ["O", "2b", 0, 0.6782, 0.5], ["O", "4c", 0.0314, 0.2904, 0.7659], ["O", "4c", 0.0446, 0.0599, 0.763], ["O", "4c", 0.0544, 0.8947, 0.3034], ["O", "4c", 0.0759, 0.1541, 0.2363], ["O", "4c", 0.0885, 0.6576, 0.1189], ["O", "4c", 0.1048, 0.3854, 0.2992], ["O", "4c", 0.1241, 0.5515, 0.6735], ["O", "4c", 0.1307, 0.7824, 0.6711], ["O", "4c", 0.1624, 0.2186, 0.6914], ["O", "4c", 0.2006, 0.78, 0.1278], ["O", "4c", 0.2061, 0.5538, 0.1249], ["O", "4c", 0.2414, 0.4069, 0.4985], ["O", "4c", 0.2429, 0.6584, 0.6763]], "relaxed_in": "r²SCAN", "before_relaxation": {"source": "a guess, made by putting other elements into another crystal's structure, and relaxing or resizing it with learned potentials", "space_group": "C2", "cell": {"a": 20.072, "b": 11.579, "c": 4.778, "beta": 90.39}, "sites": [["Ba", "4c", 0.1661, 0, 0.0033], ["Sr", "2a", 0, 0.4943, 0], ["Ge", "2a", 0, 0.1675, 0], ["Ge", "2b", 0, 0.9864, 0.5], ["Ge", "4c", 0.075, 0.7509, 0.4093], ["Ge", "4c", 0.0883, 0.2577, 0.4993], ["Ge", "4c", 0.1656, 0.6643, 0.9058], ["Ge", "4c", 0.1675, 0.485, 0.4111], ["Ge", "4c", 0.2441, 0.2577, 0.5853], ["O", "2b", 0, 0.6812, 0.5], ["O", "4c", 0.0316, 0.2902, 0.7666], ["O", "4c", 0.0442, 0.0596, 0.7641], ["O", "4c", 0.0557, 0.8955, 0.3106], ["O", "4c", 0.0757, 0.1547, 0.2354], ["O", "4c", 0.0893, 0.6563, 0.1306], ["O", "4c", 0.1041, 0.3866, 0.3045], ["O", "4c", 0.1243, 0.5514, 0.6835], ["O", "4c", 0.1306, 0.7824, 0.6816], ["O", "4c", 0.1623, 0.2164, 0.6848], ["O", "4c", 0.2001, 0.78, 0.138], ["O", "4c", 0.2067, 0.5549, 0.1353], ["O", "4c", 0.2398, 0.4059, 0.5005], ["O", "4c", 0.2431, 0.6591, 0.6853]]}}, "values": {"formation_energy_eV_per_atom": -2.089, "energy_above_hull_meV_per_atom": 1, "cohesive_energy_eV_per_atom": 5.16, "band_gap_eV": 4.04, "gap_is_direct": true, "least_direct_gap_eV": 4.04, "density_g_per_cm3": 5.02, "volume_Å3_per_atom": 13.12, "magnetic_order": "none", "dimensions_of_bonding": 3, "is_polar": true, "nearest_neighbours_Å": {"Ge–O": 1.74, "Sr–O": 2.65, "Ba–O": 2.71}, "neighbours": {"Ba": "10 O at 2.71 to 3.22 Å", "Sr": "10 O at 2.65 to 3.19 Å", "Ge1": "6 O (2 at 1.89 and 4 at 1.91 Å) [GeO₆ octahedron, angles 84 to 98°]", "Ge2, Ge3, Ge4, Ge6 and Ge7": "4 O at 1.74 to 1.79 Å [GeO₄ tetrahedron, angles 93 to 126°]", "Ge5": "6 O (1 at 1.86, 4 at 1.87 and 1 at 1.88 Å) [GeO₆ octahedron, angles 86 to 93°]", "O1": "2 Ge at 1.76 Å (124° apart) and 2 Sr at 3.19 Å", "O2, O6 and O7": "2 Ge at 1.75 to 1.91 Å (119 to 124° apart) and 1 Sr at 2.65 to 2.82 Å", "O3, O4, O5, O9, O10 and O14": "2 Ge at 1.74 to 1.91 Å (119 to 124° apart) and 1 Ba at 2.76 to 3.05 Å", "O8": "2 Ge at 1.74 and 1.87 Å (120° apart) and 1 Sr at 3.02 Å", "O11 and O12": "2 Ge at 1.74 to 1.87 Å (125 to 126° apart) and 1 Ba at 2.71 Å", "O13": "2 Ge at 1.77 Å (125° apart) and 2 Ba at 3.19 and 3.22 Å"}, "shortest_distances_of_other_pairs_Å": {"Ge–Ge": 3.1, "Sr–Ge": 3.77, "Ba–Ge": 3.83}, "lowest_mixture_of_other_formulas": [{"formula": "BaGe4O9", "space_group": "P321", "share_of_atoms": 0.667, "formation_energy_eV_per_atom": -2.097, "structure_is_from": "the Materials Project"}, {"formula": "SrGe4O9", "space_group": "P321", "share_of_atoms": 0.333, "formation_energy_eV_per_atom": -2.076, "structure_is_from": "the Materials Project"}], "energy_above_that_mixture_meV_per_atom": 1}, "notes_on_the_results": {"notes": ["Through its 10 O, Ba shares edges with 5 Ge, and corners with 2 Ba and 10 Ge. Through its 10 O, Sr shares edges with 5 Ge, and corners with 2 Sr and 10 Ge. Through its 4 to 6 O, each Ge shares edges with 0 to 2 Ba and 0 to 1 Sr, and corners with 0 to 4 Ba, 0 to 2 Sr and 4 to 6 Ge (Ge–O–Ge 119 to 126°).", "The relaxed crystal is itself among the listed phases, one built by analogy with a form of SrPb₂Ge₁₂O₂₇.", "No moments survive from a start with parallel spins.", "The band gap is direct, at Γ."]}, "run_times": {"relaxation_and_ground_state": ["The learned potential PET-MAD, first guess at the structure, which DFT may not use (42 atoms): 23 s on 4 vCPUs (AMD EPYC).", "r²SCAN single point, 2 runs (42 atoms): 19 s (16 k-points, spin-polarised) and 34 s (84 k-points) on 16 vCPUs (AMD EPYC).", "r²SCAN relaxation (42 atoms, 16 k-points, 5 steps): 19 s on 16 vCPUs (AMD EPYC).", "r²SCAN single point with band energies, 2 runs (42 atoms, 16 k-points): 17 s (bands at 10 k-points) and 54 s (bands at 46 k-points) on 16 vCPUs (AMD EPYC).", "Together these used 40 vCPU-minutes."]}}